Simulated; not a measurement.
{"formula": "BaPb2S3", "space_group": "Immm", "property": "band gap", "method": {"name": "HSE06, without phonons or spin–orbit coupling, but for the values that name the coupling", "program": "dft", "known_error": "In our tests on 56 compounds of Tl, Pb or Bi, HSE06 without spin–orbit coupling missed the measured gap by 0.5 eV on average, and was usually too wide."}, "notes": ["HSE06's band edges were sought on its k-mesh, at points where the ground state's bands lie at or near their edges, and where its own levels pointed to a narrower gap. So a place that symmetry doesn't fix is usually taken from those bands, and is only rough.", "The change that spin–orbit coupling makes to the gap is from HSE06 made self-consistent with it.", "In our tests on 16 gaps under 4 eV, HSE06 with the coupling was 0.2 eV narrower than measured on average, and it can be 1 eV narrower in an ionic crystal.", "Coordinates of k are in the reciprocal axes of the conventional cell."], "structure": {"cell": {"a": 4.299, "b": 6.104, "c": 12.947}, "sites": [["Ba", "2a", 0, 0, 0], ["Pb", "4i", 0, 0, 0.3332], ["S", "2d", 0.5, 0, 0.5], ["S", "4j", 0.5, 0, 0.176]], "relaxed_in": "r²SCAN+rVV10", "starting_structure": "a calculated one from the Alexandria database"}, "values": {"band_gap_eV": 2.17, "gap_type": "indirect", "valence_top_at": "near k = (0, 0.56, 0)", "conduction_bottom_at": "zone-boundary point k = (0.5, 0.5, 0)", "least_direct_gap_eV": 2.24, "least_direct_gap_at": "near k = (0, 0.56, 0)", "band_gap_with_spin_orbit_eV": 1.48, "gap_type_with_spin_orbit": "direct, or nearly so", "least_direct_gap_with_spin_orbit_eV": 1.48}, "ground_state": {"method": "r²SCAN+rVV10", "program": "dft", "energy_above_hull_meV_per_atom": 10, "band_gap_eV": 1.86, "band_gap_with_spin_orbit_eV": 1.19, "magnetic_order": "none"}, "run_times": {"this_property": ["HSE06 single point with band energies, 2 runs (6 atoms): 16 s (72 k-points, bands at 5 k-points) and 32 s (32 k-points, bands at 3 k-points) on 16 vCPUs (Intel Xeon).", "HSE06+SOC single point with band energies (6 atoms, 32 k-points, bands at 3 k-points): 48 s on 16 vCPUs (Intel Xeon).", "Together these used 26 vCPU-minutes."]}}